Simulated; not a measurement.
{"formula": "Rb3ScCl6", "space_group": "Fm-3m", "property": "Seebeck coefficient against doping and temperature", "of": {"carriers": "holes"}, "method": {"name": "Boltzmann equation at a constant relaxation time, on HSE06's bands with spin–orbit coupling, as our own script fitted them to its levels and r²SCAN's", "program": "The DFT code and BoltzTraP2 26.3.1", "known_error": "In our only tests with gaps over 1 eV in r²SCAN, on three oxides and TiCoSb, whose gaps reach 2.2 eV, it fell short of all 14 measured coefficients, typically by a third."}, "notes": ["BoltzTraP2 interpolated the bands from 29 k-points that symmetry leaves distinct, and misses further points near the edges by about 1 meV.", "Each mass is that of one parabolic band with as many holes and the same conductivity or Seebeck coefficient.", "While one sign of carrier conducts, the coefficient depends on how the relaxation time changes with energy, and not on its length. The second set of values has scattering in proportion to the density of states, which in doped crystals missed measurements by more, nearly always falling short, and sometimes had the wrong sign.", "Doping only moves the Fermi level in the static crystal's bands, which is crude at 10²¹ per cm³. Phonon drag and polarons are left out, and whether the crystal can be so doped or so heated isn't calculated.", "The remaining notes are on the crystal's structure and ground state.", "A real form can lie above another if it is made at high pressure or temperature. DFT can also misrank two forms, as r²SCAN puts rutile above anatase, and hcp Co above bcc.", "The gap of a halide in r²SCAN+rVV10 is typically 25 to 35% too narrow, by our tests."], "caution": "Some of these results are doubtful; see the notes after them.", "values": {"net_doping_per_cm3": [1e+18, 1e+19, 1e+20, 1e+21], "seebeck_coefficient_microvolt_per_K": {"300 K": [750, 551, 354, 157], "600 K": [801, 603, 404, 205], "900 K": [832, 633, 435, 236]}, "seebeck_coefficient_with_scattering_by_density_of_states_microvolt_per_K": {"300 K": [702, 504, 309, 131], "600 K": [777, 579, 381, 185], "900 K": [815, 617, 418, 221]}, "conductivity_over_relaxation_time_1e18_per_ohm_m_s": {"300 K": [0.008, 0.079, 0.79, 7.5], "600 K": [0.0059, 0.059, 0.59, 5.5], "900 K": [0.0045, 0.045, 0.45, 4.3]}, "fermi_level_below_the_valence_band_top_eV": {"300 K": [-0.16, -0.1, -0.04, 0.03], "600 K": [-0.38, -0.26, -0.14, -0.01], "900 K": [-0.62, -0.44, -0.26, -0.07]}, "conductivity_mass_in_electron_masses": {"300 K": [3.5, 3.5, 3.6, 3.8], "600 K": [4.8, 4.8, 4.8, 5.2], "900 K": [6.2, 6.2, 6.3, 6.6]}, "seebeck_mass_in_electron_masses": {"300 K": [7.3, 7.3, 7.2, 6.5], "600 K": [5.4, 5.4, 5.4, 5.0], "900 K": [4.6, 4.6, 4.5, 4.3]}, "highest_power_factor_over_relaxation_time_1e10_W_per_m_K2_s": {"300 K": 19, "600 K": 23, "900 K": 24}, "doping_at_that_power_factor_per_cm3": {"300 K": 8e+20, "600 K": 1e+21, "900 K": 1e+21}, "seebeck_coefficient_at_that_power_factor_microvolt_per_K": {"300 K": 180, "600 K": 205, "900 K": 236}, "gap_of_these_bands_eV": 5.73}, "structure": {"cell": {"a": 10.97}, "sites": [["Rb", "4a", 0, 0, 0], ["Rb", "8c", 0.25, 0.25, 0.25], ["Sc", "4b", 0.5, 0.5, 0.5], ["Cl", "24e", 0.2748, 0, 0]], "relaxed_in": "r²SCAN+rVV10", "starting_structure": "a measured one from the Crystallography Open Database"}, "ground_state": {"method": "r²SCAN+rVV10", "program": "dft", "energy_above_hull_meV_per_atom": 77, "magnetic_order": "none"}, "notes_on_the_results": {"notes": ["The bands are r²SCAN's, corrected by a fit to HSE06's own levels at 25 k-points. Near the edges the fit misses a point that is left out of it by about 7 meV, on average.", "The bands have a gap of 5.73 eV, against a gap of 4.60 eV in r²SCAN with spin–orbit coupling.", "Within 0.3 eV of their top, the valence bands have maxima at Γ (one valley, shared by 2 bands), at Γ (one valley, 0.07 eV lower) and at Γ (one valley, shared by 2 bands, 0.26 eV lower).", "The highest power factor is sought among the dopings of 10¹⁷ to 10²¹ per cm³ that give the coefficient the carriers' own sign, and leave the Fermi level within 0.5 eV of the gap. At 600 and 900 K it is still rising at one of those limits.", "The remaining notes are on the crystal's structure and ground state.", "Its volume ends 8% larger than in the measured structure from which it began, which is beyond the usual error.", "The crystal lies 77 meV per atom above another structure of this formula, one built by analogy with a form of K₃ScCl₆, in space group P2_1/c."]}, "run_times": {"this_property": ["r²SCAN single point, 2 runs (10 atoms): 6 s (5×5×5 k-mesh) and 8 s (3×3×3 k-mesh) on 4 vCPUs (AMD EPYC).", "r²SCAN single point with band energies, 2 runs (10 atoms, 3×3×3 k-mesh): 6 s (bands at 21 k-points) and 7 s (bands at 11 k-points) on 4 vCPUs (AMD EPYC).", "r²SCAN+SOC single point with band energies, 2 runs (10 atoms, 3×3×3 k-mesh): 10 s (bands at 10 k-points) and 10 s (bands at 38 k-points) on 16 vCPUs (Intel Xeon).", "r²SCAN+SOC single point with band energies, 2 runs (10 atoms, 3×3×3 k-mesh): 16 s (bands at 3 k-points) and 21 s (bands at 5 k-points) on 4 vCPUs (Intel Xeon).", "Gaussian-process model of a hybrid's correction to the bands, 3 runs: 1 s each on 4 vCPUs (AMD EPYC), summing to 3 s.", "HSE06+SOC single point with band energies (10 atoms, 16 k-points, bands at 22 k-points, light settings): 87 s on 16 vCPUs (AMD EPYC).", "BoltzTraP2, band interpolation and Boltzmann transport (10 atoms, 15 bands, 29 irreducible k-points): 4 s on 4 vCPUs (AMD EPYC).", "BoltzTraP2, band interpolation and search for valleys (10 atoms, 15 bands, 29 irreducible k-points): 2 s on 4 vCPUs (AMD EPYC).", "Together these used 33 vCPU-minutes."]}}